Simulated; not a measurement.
{"formula": "HoVO4", "space_group": "I4_1/amd", "property": "the elastic constants, and the bulk, shear and Young's moduli, in a hybrid", "method": {"name": "small strains in a hybrid, starting from the crystal as relaxed in HSEsol", "program": "dft", "run_in": "HSEsol", "as_run": ["The DFT code strained the relaxed crystal in HSEsol. Its stresses are corrected for a coarse k-mesh by runs of r²SCAN."], "in_general": "The crystal is strained slightly along each independent direction, in the hybrid that relaxed it and its own magnetic order. Each cell's atoms are relaxed on a coarse k-mesh, and r²SCAN's change of stress on a fine one corrects for that, except in a magnetic or correlated insulator, or where a strain nearly closes r²SCAN's gap. The moduli are Hill's means at 0 K. The DFT code relaxes the crystal and each strained cell's atoms, and gives the stresses. Our own scripts combine them and fit the constants.", "caveats": ["Our PAW files hold the 4f electrons of Ho in the core, as those of a trivalent ion, so its 4f moments and levels are left out unless a method treats that shell by name."]}, "notes": ["The DFT code strained the relaxed crystal in HSEsol. Its stresses are corrected for a coarse k-mesh by runs of r²SCAN."], "caution": "Some of these results are doubtful; see the notes after them.", "structure": {"origin_choice": 2, "cell": {"a": 7.032, "c": 6.187}, "sites": [["Ho", "4a", 0, 0.75, 0.125], ["V", "4b", 0, 0.25, 0.375], ["O", "16h", 0, 0.0659, 0.2004]], "relaxed_in": "HSEsol", "starting_structure": "a measured one from the Crystallography Open Database"}, "values": {"bulk_modulus_in_GPa": 154, "shear_modulus_in_GPa": 58, "Young's_modulus_in_GPa": 155}, "notes_on_the_results": {"notes": ["Elastic constants in GPa (atoms relaxed under strains of about 1%, x along a and y in the plane of a and b): C₁₁ = 280, C₁₂ = 54.7, C₁₃ = 95.8, C₃₃ = 355, C₄₄ = 52.5, C₆₆ = 19.6.", "A polycrystal, by Hill's mean: bulk modulus 154 GPa, shear modulus 58.0 GPa, Young's modulus 155 GPa, Poisson's ratio 0.33. The crystal is so anisotropic that the mean is only a rough guide, since Reuss's and Voigt's bounds put the shear modulus between 46.6 and 69.5 GPa.", "Held at HSEsol's lattice and not its own, and with its atoms relaxed, r²SCAN gives a bulk modulus of 168 GPa and a shear modulus of 57.2 GPa."]}, "run_times": {"this_calculation": ["r²SCAN relaxation in a fixed cell for the elastic constants, 3 runs (12 atoms, 5×5×5 k-mesh, 4 steps): 15 to 18 s each on 4 vCPUs (AMD EPYC), summing to 50 s.", "r²SCAN relaxation in a fixed cell for the elastic constants, 2 runs (12 atoms, 5×5×5 k-mesh, 5 steps): 22 to 37 s each on 16 vCPUs (Intel Xeon).", "HSEsol relaxation in a fixed cell for the elastic constants, 4 runs (12 atoms, 3×3×3 k-mesh): from 59 s to 2.0 min (both of those: 4 steps) on 16 vCPUs, summing to 5.7 min.", "r²SCAN single point for the elastic constants, 8 runs (12 atoms): from 8 s (3×3×3 k-mesh) to 15 s (5×5×5 k-mesh) on 4 vCPUs (AMD EPYC), summing to 91 s.", "Together these used 1.9 vCPU-hours."]}}